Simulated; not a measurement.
{"formula": "Ag2BiGeS4", "space_group": "Pmn2_1", "property": "orbital make-up of the electronic states", "method": {"name": "r²SCAN+rVV10, with Löwdin's projections of the states", "program": "our DFT code", "known_error": "In our tests on 61 crystals, our DFT code and VASP agreed within 0.05 eV on a centre and 1 point on a share nine times in ten, but another choice of orbitals often changes a share by 10 to 60% of itself, and typically moves a centre by 0.1 eV, or by 0.3 for an early metal's d and 0.7 for a metal's p."}, "notes": ["Our DFT code projects the states on free atoms' orbitals, made orthogonal by Löwdin's method, and our own script averages over energy, so counts and shares are approximate.", "A shell's centre is the mean energy of the middle 80% of its filled states, over all its element's atoms, and its marks are the means around their 10% and 90% points. Its count includes its share of the bonds, so a formally empty shell has one too.", "Energies are from the Fermi level, and states are counted down to −12 eV, or −17 for Bi 6s, Bi 6p, Ge 4s, Ge 4p and S 3p. A shell may have gaps between its marks, so its centre is a mean and needn't be a level. Weight in a distant band can pull a mark far out, and the centre too.", "Densities of states are of both spins, and are converged to about 5%, except beside narrow peaks and in dips. Those at the Fermi level are averaged over about 0.1 eV, so beside a steep edge they take in its tail.", "The rest of the states lies in shells that aren't named, such as most elements' outer s, or in no orbital, as between the atoms. Most metals' empty p shells aren't projected on, so their neighbours' counts and shares take in part of that weight.", "These states are calculated without spin–orbit coupling, which would split Bi 6p."], "caution": "The crystal's structure or ground state is in some doubt; see the notes after the results.", "values": {"filled_shells": {"Ag 4d": {"electrons_per_atom": 9.8, "centre_eV": -4.54, "lower_mark_eV": -5.9, "upper_mark_eV": -2.7}, "Bi 6s": {"electrons_per_atom": 1.9, "centre_eV": -11.34, "lower_mark_eV": -14.2, "upper_mark_eV": -5.8}, "Bi 6p": {"electrons_per_atom": 2.5, "centre_eV": -3.91, "lower_mark_eV": null, "upper_mark_eV": -0.4}, "Ge 4s": {"electrons_per_atom": 1.2, "centre_eV": -11.51, "lower_mark_eV": -15.9, "upper_mark_eV": -6.2}, "Ge 4p": {"electrons_per_atom": 2.2, "centre_eV": null, "lower_mark_eV": null, "upper_mark_eV": -3.2}, "S 3p": {"electrons_per_atom": 4.7, "centre_eV": -4.38, "lower_mark_eV": -7.2, "upper_mark_eV": -2.0}}, "states_at_the_fermi_level_per_eV_per_atom": 0.17, "mean_states_per_eV_per_atom_in_ranges_from_the_fermi_level": {"−1.5 to 0 eV": 0.085, "−0.3 to 0 eV": 0.15, "0 to 0.3 eV": 0.24, "0 to 1.5 eV": 0.32}, "shares_at_the_fermi_level_percent": {"Bi 6p": 52, "S 3p": 26, "Ge 4s": 5, "Ge 4p": 4, "Ag 4d": 2, "Bi 6s": 1, "the rest": 10}, "states_at_the_fermi_level_per_eV_per_atom_of_its_element": {"Ag 4d": 0.013, "Bi 6s": 0.007, "Bi 6p": 0.69, "Ge 4s": 0.072, "Ge 4p": 0.056, "S 3p": 0.085}}, "structure": {"cell": {"a": 9.019, "b": 6.349, "c": 6.478}, "sites": [["Ag", "4b", 0.2393, 0.1286, 0], ["Bi", "2a", 0, 0.6831, -0.0205], ["Ge", "2a", 0, 0.3692, 0.4644], ["S", "2a", 0, 0.294, 0.1208], ["S", "2a", 0, 0.7177, 0.4866], ["S", "4b", 0.2083, 0.2447, 0.6065]], "relaxed_in": "r²SCAN+rVV10", "starting_structure": "a calculated one from the Alexandria database"}, "ground_state": {"method": "r²SCAN+rVV10", "program": "our DFT code", "energy_above_hull_meV_per_atom": 119, "magnetic_order": "none"}, "notes_on_the_results": {"notes": ["Part of Ge 4p lies far down, among the s bands, which pull its lower mark down to −14.5 eV, and can pull its centre too, which comes out at −7.94 eV, so neither is given as a value.", "Part of Bi 6p lies far down, among the s bands, which pull its lower mark down to −10.0 eV, so that isn't given as a value.", "Within 1.5 eV of the Fermi level the density of states, per eV and atom and averaged over about 0.1 eV, is highest (0.45) at +1.05 eV. Unaveraged, it is under 0.002, as in a gap or a very light band, from about −1.42 to −0.92 eV.", "The remaining notes are on the crystal's structure and ground state.", "The crystal's relaxation moved far from the starting structure.", "Spin–orbit coupling takes the ground state's density of states at the Fermi level from 0.17 to 0.20 per eV per atom."]}, "run_times": {"this_property": ["Our DFT code, r²SCAN+rVV10 single point with density of states (16 atoms, 144 k-points, 880-point k-mesh for the density of states): 2.6 min on 16 vCPUs (Intel Xeon)."]}}